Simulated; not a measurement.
{"formula": "LiGaSi2O6", "space_group": "P2_1/c", "property": "band gap", "method": {"name": "HSE06, without phonons or spin–orbit coupling, but for the values that name the coupling", "program": "dft"}, "notes": ["Coordinates of k are in the reciprocal axes of the conventional cell."], "structure": {"cell": {"a": 9.166, "b": 8.599, "c": 5.234, "beta": 102.33}, "sites": [["Li", "4e", 0.2487, 0.0069, 0.0161], ["Ga", "4e", 0.2503, 0.6502, 0.0179], ["Si", "4e", 0.0482, 0.1594, 0.2732], ["Si", "4e", 0.4503, 0.1603, 0.6969], ["O", "4e", 0.1095, 0.2323, 0.0283], ["O", "4e", 0.1153, 0.5122, 0.8055], ["O", "4e", 0.1352, 0.668, 0.2963], ["O", "4e", 0.3657, 0.6668, 0.738], ["O", "4e", 0.3767, 0.5045, 0.2338], ["O", "4e", 0.3947, 0.2183, 0.3958]], "relaxed_in": "r²SCAN", "starting_structure": "a measured one from the Crystallography Open Database"}, "values": {"band_gap_eV": 6.58, "gap_type": "direct", "valence_top_at": "Γ", "conduction_bottom_at": "Γ", "least_direct_gap_eV": 6.58, "band_gap_with_spin_orbit_eV": 6.58}, "ground_state": {"method": "r²SCAN", "program": "dft", "energy_above_hull_meV_per_atom": 12, "band_gap_eV": 5.43, "magnetic_order": "none"}, "notes_on_the_results": {"notes": ["The valence bands are as high at the zone-boundary point k = (0.5, 0, 0), to within 0.01 eV.", "Spin–orbit coupling doesn't change the gap in r²SCAN on this structure, and so is taken not to change HSE06's."], "on_the_method": {"known_error": "In our tests on 19 crystals other than halides to which it gave over 6 eV, HSE06 missed the measured gap, mostly an edge of absorption, by 0.65 eV on average, and was usually too narrow."}}, "run_times": {"this_property": ["HSE06 single point with band energies (40 atoms, 16 k-points, bands at 5 k-points): 19 s on 16 vCPUs (AMD EPYC).", "r²SCAN+SOC single point with band energies (40 atoms, 24 k-points, with a search for the band edges over many further k-points): 29 s on 16 vCPUs (AMD EPYC).", "Together these used 13 vCPU-minutes.", "Of these, the runs added for a study of the band edges with spin–orbit coupling (methods run: r²SCAN+SOC) used 7.7 vCPU-minutes.", "A calculation may also rest on runs that weren't added for it."]}}